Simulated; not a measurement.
{"formula": "NiCu12Au3", "space_group": "P4/mmm", "property": "optical response and colour of a metal", "method": {"name": "r²SCAN", "program": "dft", "known_error": "In our tests on 21 metals, its reflectance near 633 nm missed the measured one by 4 percentage points in the median, but by 19 to 28 in copper, TiN and AuAl₂, and in an earlier test by 38 in VN."}, "notes": ["The spectrum is that of independent particles, without local fields or spin–orbit coupling. The free electrons' damping isn't calculated, but taken as 0.1 eV. The transitions between bands are smeared by 0.1 eV, and their lifetimes, which would smooth peaks and dips, are left out.", "A reflectance is a flat surface's at normal incidence, and the colour is that of its mirror reflection in daylight. They and ε are means over polarisations. The film is free-standing and has that mean ε, and the sunlight is AM1.5G. The sphere is far smaller than the wavelength, and a value for a range is a mean over photon energy.", "r²SCAN puts the filled d bands of Cu too high, so any transitions from them begin too low, in a true metal by some tenths of an eV.", "The lowest plasmon is taken as the first energy at which ε₁ rises through zero with an ε₂ under 2, or under 5 if that zero is sharp."], "values": {"unscreened_plasma_energy_of_free_electrons_eV": 6.33, "least_unscreened_plasma_energy_over_polarisations_eV": 6.2, "polarisation_of_plasmon_and_onset": "none, as they are those of the mean ε", "lowest_plasmon_eV": null, "interband_onset_eV": null, "reflectance_percent": {"450 nm": 57, "550 nm": 66, "633 nm": 71, "650 nm": 71}, "permittivity_at_633_nm": {"ε1": -12, "ε2": 12}, "interband_ε2": {"0.5 eV": 200, "0.75 eV": 61, "1 eV": 29, "1.25 eV": 17, "1.5 eV": 11, "2 eV": 11, "3 eV": 7.6, "5 eV": 5.4}, "plasmonic_quality_−ε1/ε2_at_633_nm": 1.0, "colour_CIELAB": {"L*": 85, "a*": 0, "b*": 8, "C*": 8}, "sunlight_absorbed_by_an_opaque_piece_percent": 24, "daylight_through_a_10_nm_film_percent": 34, "width_of_hyperbolic_range_eV": 0.0, "absorption_of_a_small_sphere_in_water_um2_per_um3": {"400 to 700 nm": 24, "700 to 1350 nm": 2.6}, "mean_interband_ε2_from_800_to_2500_nm": 50}, "structure": {"cell": {"a": 3.705, "c": 14.623}, "sites": [["Ni", "1a", 0, 0, 0], ["Cu", "1c", 0.5, 0.5, 0], ["Cu", "1d", 0.5, 0.5, 0.5], ["Cu", "2h", 0.5, 0.5, 0.2416], ["Cu", "4i", 0, 0.5, 0.1133], ["Cu", "4i", 0, 0.5, 0.3711], ["Au", "1b", 0, 0, 0.5], ["Au", "2g", 0, 0, 0.2424]], "relaxed_in": "r²SCAN", "starting_structure": "a calculated one from the Alexandria database"}, "ground_state": {"method": "r²SCAN", "program": "dft", "energy_above_hull_meV_per_atom": 6, "magnetic_order": "none"}, "notes_on_the_results": {"notes": ["The free electrons' plasma energy is 6.33 eV (6.4 across c and 6.2 along c). The mean ε₁ first rises through zero at 9.16 eV, but with an ε₂ of 2.4 that is too damped to count as a plasmon. With such a loss a zero counts only if its width is under a fifth of its energy, and this one's width is more than that energy. The mean ε has no plasmon up to 23 eV.", "Up to 8 eV, the mean ε₂ of the transitions between bands has a local peak of 204 at 0.5 eV. It is already over 1 at 0.3 eV, the lowest energy that is looked at, so no onset is given.", "The absorption of a small sphere of it in water has no strong, clear peak between 0.5 and 5 eV, but rises to 83 μm² per μm³ by 5 eV. The sphere's plasmon needs ε₁ near −3.5 and a small ε₂."]}, "run_times": {"this_property": ["r²SCAN single point with independent-particle optics (16 atoms, 288 k-points, 226 bands, k·p interpolation between the k-points): 3.5 min on 4 vCPUs (Intel Xeon)."]}}